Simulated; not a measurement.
{"material": "I4/mmm Mn₂Au(103) on I4₁/amd YSi₂(101)", "family": "joints between two conductors", "design": {"substrate": "YSi2", "film": "Mn2Au", "fit": 1}, "method": "One abrupt interface between two stoichiometric slabs in vacuum, at 0 K, with the film strained to the substrate. Indices are on the axes of each space group's standard setting. Each crystal was relaxed beforehand in r²SCAN+rVV10 in VASP. The learned potential PET-MAD ranked its faces and endings, and with D3 chose the arrangement, and but for magnetic metals and some other magnets set the film's thinning and inner displacements and each slab's far face, which DFT holds as they are. r²SCAN+rVV10 in our DFT code (PAW, 480 eV, dipole correction) relaxed up to 6 Å on each side of the interface, and the same atoms of each slab alone, for up to three pairs of endings. The values are those of the pair with the highest work of separation less the cost of its two cuts, which is the potential's less what the bare slabs gain in DFT.", "check_against_measurements": {"summary": "The works were compared with published values for 30 pairs. The 6 pairs of solid elements, whose values rest on estimated surface energies, were 0.27 J/m² off (root mean square), but the 24 of a metal on a carbide, nitride or boride, mostly measured as liquid drops and then raised by 28% (the median by which the solid metals' calculated surface energies exceed their liquids' measured surface tensions), were 1.3 J/m² too high on average, and their differences hardly beat predicting none (1.15 against 1.26 J/m²). The work functions of 41 faces, nearly all of elements, were 0.31 eV off, and 0.11 eV too low on average. Works between other compounds, and the distance, are unchecked. About a fifth of the library was added after this comparison: most of its magnets, ordered alloys and semimetals, every crystal of over 24 atoms, and those with Pr, Nd or a noble gas.", "properties": {"work of separation": {"bar": "missed, with an error in a change of 1.18 J/m², against a bar of 0.45 and 1.44 for predicting no change", "least_change_taken_as_resolved": "1.45 J/m²"}, "contact potential": {"bar": "missed, with an error in a change of 0.41 eV, against a bar of 0.30 and 0.82 for predicting no change", "least_change_taken_as_resolved": "0.45 eV"}}}, "warnings": ["r²SCAN often makes a magnetic metal's moments too large, as it may Mn₂Au's.", "Nothing tests how far the two crystals would react in time, or whether this interface could be grown. Other faces, endings or oxygen contents can give very different values."], "substrate": {"formula": "YSi2", "space_group": "I4_1/amd", "lattice_lengths_A": [3.953, 3.953, 14.593], "face": "(101)", "cells_in_the_ending": 1, "outer_planes_before_relaxing": "Si, Y at 0.6 Å, Y at 1.6 Å, Si at 2.2 Å", "on_the_relaxed_bare_face": "each element's outermost atom lies at a depth of 0.0 Å for Si and 0.6 Å for Y", "bare_work_function_eV": 3.55}, "film": {"formula": "Mn2Au", "space_group": "I4/mmm", "lattice_lengths_A": [3.306, 3.306, 8.453], "face": "(103)", "cells_in_the_ending": 1, "outer_planes_before_relaxing": "Mn₂Au, Mn₂Au at 2.2 Å", "on_the_relaxed_bare_face": "each element's outermost atom lies at a depth of 0.0 Å for Mn and 0.1 Å for Au", "space_group_note": "The group is that without the spins. The cell was relaxed in a magnetic order of lower symmetry.", "note": "The lattice lengths are the unstrained crystal's, and the bare levels the strained film's.", "bare_work_function_eV": 4.62}, "fit": "3 cells of Mn₂Au(103) on 2 of YSi₂(101), with [33-1] along [1-1-1], in 59.8 Å² and 102 atoms; the film is strained by −2.9% and −4.7% in the plane and +4.2% along its normal", "values": {"work_of_separation_J_per_m2": 2.44, "shortest_distance_across_A": 2.4, "contact_potential_eV": 1.07}, "standard_errors": {}, "definitions": {"work_of_separation_J_per_m2": "The energy to part the interface into two relaxed slabs, with the film still strained.", "shortest_distance_across_A": "The shortest distance between an atom of the substrate and one of the film.", "contact_potential_eV": "The film's work function less the substrate's, on the bare faces that join."}, "search": ["the learned potential PET-MAD, with D3's dispersion, relaxed 48 placings of 3 pairs of endings, and has a work of separation of 2.88 J/m² for this one", "YSi₂ ends, before relaxing and in one cell of its face, in Si, Y at 0.6 Å, Y at 1.6 Å, Si at 2.2 Å", "Mn₂Au ends, before relaxing and in one cell of its face, in Mn₂Au, Mn₂Au at 2.2 Å", "the potential has no spin, and was given V in place of Mn", "in the search, magnetic Mn₂Au kept its bulk's structure throughout"], "other_endings": ["in the same DFT with YSi₂ ending in Si, Si at 0.3 Å, Si at 1.0 Å, Y at 1.6 Å, which ranks 0.08 J/m² behind: contact potential −0.09 eV and work of separation 2.36 J/m², with a bare work function of 4.71 eV for YSi₂ and Mn–Si nearest across (its joined cell's furthest atom, of Si, moved 1.55 Å; less sure, for a rearranged joined cell)", "in the same DFT with YSi₂ ending in Y, Si at 0.6 Å, Si at 1.3 Å, Si at 1.6 Å, which ranks 0.46 J/m² behind: contact potential +1.72 eV and work of separation 2.07 J/m², with a bare work function of 2.90 eV for YSi₂ and Mn–Si nearest across (its joined cell's furthest atom, of Si, moved 2.01 Å; less sure, for a rearranged joined cell)"], "bonding": "shortest distance across 2.40 Å (Mn–Si, the film's atom first); contacts within 1.17 times their covalent radii and 0.7 Å of both atoms' shortest: Mn–Si 10.0 per nm² at 2.40–2.82 Å, Au–Si 3.3 per nm² at 2.44–2.48 Å, Au–Y 3.3 per nm² at 2.93–3.10 Å, Mn–Y 10.0 per nm² at 2.94–3.84 Å", "magnetism": ["bulk Mn₂Au is antiferromagnetic, with 4.0 µB on Mn, which came lowest from 8 collinear starts in VASP's r²SCAN before it was relaxed, by 216 meV for each magnetic atom; longer and non-collinear orders weren't tried, and the real crystal's may differ", "in our DFT code's spheres, which differ from VASP's, its magnetic atoms nearest the interface have 3.5 to 3.9 µB on Mn, against 4.0 to 4.1 µB on Mn at the bare face; inside the slab they have 3.8 µB on Mn", "Mn₂Au's cells are counted as magnetic ones, and its slab's moments needn't cancel", "with spins started as in the bulk, the joined cell has 0.7 µB, and its parts −0.3"], "moments_of_the_structures_atoms_bohr_magnetons": [0.0, -0.0, 0.0, -0.0, -0.0, -0.0, 0.0, -0.0, -0.0, -0.0, 0.0, -0.0, -0.0, -0.0, -0.0, -0.0, 0.0, -0.0, 0.0, -0.0, -0.0, -0.02, -0.01, 0.05, 0.0, -0.0, -0.0, -0.0, -0.0, -0.0, -0.0, -0.0, -0.0, 0.0, -0.0, -0.0, 0.0, -0.0, -0.0, 0.0, -0.0, 0.0, -0.0, -0.0, -0.0, 0.04, 0.02, -0.04, 4.05, -0.01, -3.99, 3.85, -0.01, -3.82, 3.84, -0.0, -3.83, 3.75, 0.0, -3.76, 3.81, 0.01, -3.71, 3.49, 0.04, -3.91, 4.05, -0.01, -3.99, 3.85, -0.01, -3.82, 3.83, -0.0, -3.81, 3.77, -0.0, -3.78, 3.83, 0.01, -3.76, 3.8, -0.01, -3.54, 4.06, -0.01, -3.99, 3.85, -0.01, -3.82, 3.83, 0.0, -3.82, 3.79, -0.0, -3.8, 3.79, 0.0, -3.82, 3.79, 0.08, -3.7], "structure": {"cell_A": [[1.976, 7.56, 0.0], [-7.905, 0.0, 0.0], [0.0, 0.0, 40.96]], "symbols": "Si Si Si Y Y Si Si Si Si Y Y Si Si Si Si Y Y Si Si Si Si Y Y Si Si Si Si Y Y Si Si Si Si Y Y Si Si Si Si Y Y Si Si Si Si Y Y Si Mn Au Mn Mn Au Mn Mn Au Mn Mn Au Mn Mn Au Mn Mn Au Mn Mn Au Mn Mn Au Mn Mn Au Mn Mn Au Mn Mn Au Mn Mn Au Mn Mn Au Mn Mn Au Mn Mn Au Mn Mn Au Mn Mn Au Mn Mn Au Mn", "substrate_atoms": 48, "positions_from_the_learned_potential_A": [[-3.95, 5.51, 6.72], [-1.97, 6.71, 7.08], [-3.96, 1.48, 7.59], [-1.98, 3.71, 8.24], [-3.95, 7.29, 9.3], [-3.95, 1.96, 9.87], [-3.95, 4.26, 10.5], [-1.98, 5.49, 10.82], [-3.95, 0.23, 11.47], [-1.98, 2.58, 12.1], [-3.95, 6.1, 13.06], [-3.95, 0.91, 13.7], [-3.95, 3.22, 14.33], [-1.98, 4.43, 14.65], [-1.98, 6.74, 15.28], [-1.98, 1.53, 15.9], [-3.95, 5.1, 16.85], [-1.95, 7.39, 17.55], [-3.97, 2.11, 18.14], [-1.99, 3.37, 18.36], [-1.95, 5.64, 19.1], [-1.96, 0.7, 19.76], [-4.06, 3.99, 20.52], [-1.33, 6.23, 21.28], [0.0, 5.51, 6.72], [-5.93, 6.71, 7.08], [-0.01, 1.48, 7.59], [-5.93, 3.71, 8.24], [0.0, 7.29, 9.3], [0.0, 1.96, 9.87], [0.0, 4.26, 10.5], [-5.93, 5.49, 10.82], [0.0, 0.23, 11.47], [-5.93, 2.58, 12.1], [-0.0, 6.1, 13.06], [0.0, 0.91, 13.7], [-0.0, 3.22, 14.33], [-5.93, 4.43, 14.65], [-5.93, 6.74, 15.28], [-5.92, 1.51, 15.89], [-0.01, 5.06, 16.83], [-5.93, 7.42, 17.52], [0.03, 2.12, 18.12], [-5.91, 3.37, 18.33], [-5.95, 5.68, 19.05], [-5.85, 0.42, 19.97], [0.07, 3.8, 20.46], [1.61, 6.29, 21.28], [-5.66, 4.86, 34.24], [-3.02, 4.87, 34.23], [-6.3, 2.36, 34.22], [0.34, 3.4, 32.01], [-4.92, 3.41, 31.99], [-4.26, 5.94, 31.98], [-3.55, 4.46, 29.77], [-6.83, 1.95, 29.76], [-6.16, 4.48, 29.75], [-5.45, 3.0, 27.54], [-4.79, 5.53, 27.52], [-0.17, 3.02, 27.51], [-7.36, 1.54, 25.3], [-6.69, 4.07, 25.29], [-4.05, 4.08, 25.28], [-5.32, 5.12, 23.07], [-0.7, 2.61, 23.05], [-5.96, 2.62, 23.04], [-3.68, 2.34, 34.24], [-1.04, 2.35, 34.23], [-2.35, 7.4, 34.22], [-5.59, 0.88, 32.01], [-2.95, 0.89, 31.99], [-2.28, 3.42, 31.98], [-1.57, 1.94, 29.77], [-2.88, 6.99, 29.76], [-4.19, 1.96, 29.75], [-3.48, 0.48, 27.54], [-2.81, 3.01, 27.52], [-6.1, 0.5, 27.51], [-3.41, 6.58, 25.3], [-4.72, 1.55, 25.29], [-2.07, 1.56, 25.28], [-3.34, 2.6, 23.07], [-6.63, 0.09, 23.05], [-3.98, 0.1, 23.04], [0.27, 7.38, 34.24], [-4.99, 7.39, 34.23], [-0.37, 4.88, 34.22], [-1.64, 5.92, 32.01], [1.01, 5.93, 31.99], [-0.3, 0.9, 31.98], [-5.52, 6.98, 29.77], [-0.9, 4.47, 29.76], [-0.24, 7.0, 29.75], [0.48, 5.52, 27.54], [-0.83, 0.49, 27.52], [-2.14, 5.54, 27.51], [-1.43, 4.06, 25.3], [-0.77, 6.59, 25.29], [-6.03, 6.6, 25.28], [-1.36, 0.08, 23.07], [-2.67, 5.13, 23.05], [-0.03, 5.14, 23.04]], "relaxed_positions_A": [[-3.95, 5.51, 6.72], [-1.97, 6.71, 7.08], [-3.96, 1.48, 7.59], [-1.98, 3.71, 8.24], [-3.95, 7.29, 9.3], [-3.95, 1.96, 9.87], [-3.95, 4.26, 10.5], [-1.98, 5.49, 10.82], [-3.95, 0.23, 11.47], [-1.98, 2.58, 12.1], [-3.95, 6.1, 13.06], [-3.95, 0.91, 13.7], [-3.95, 3.22, 14.33], [-1.98, 4.43, 14.65], [-1.98, 6.74, 15.28], [-1.96, 1.57, 15.94], [-3.94, 5.08, 16.85], [-1.94, 7.42, 17.52], [-3.91, 2.15, 18.16], [-1.94, 3.4, 18.44], [-1.92, 5.71, 19.13], [-1.91, 0.53, 19.68], [-3.93, 4.09, 20.53], [-1.49, 6.31, 21.35], [0.0, 5.51, 6.72], [-5.93, 6.71, 7.08], [-0.01, 1.48, 7.59], [-5.93, 3.71, 8.24], [0.0, 7.29, 9.3], [0.0, 1.96, 9.87], [0.0, 4.26, 10.5], [-5.93, 5.49, 10.82], [0.0, 0.23, 11.47], [-5.93, 2.58, 12.1], [0.0, 6.1, 13.06], [0.0, 0.91, 13.7], [0.0, 3.22, 14.33], [-5.93, 4.43, 14.65], [-5.93, 6.74, 15.28], [-5.9, 1.57, 15.93], [0.01, 5.07, 16.84], [-5.89, 7.45, 17.51], [0.06, 2.16, 18.13], [-5.86, 3.37, 18.46], [-5.89, 5.72, 19.08], [-5.84, 0.44, 19.81], [0.06, 3.92, 20.47], [1.77, 6.26, 21.33], [-5.67, 4.87, 34.14], [-3.03, 4.88, 34.13], [-6.31, 2.36, 34.12], [0.33, 3.41, 31.91], [-4.93, 3.42, 31.89], [-4.27, 5.94, 31.88], [-3.56, 4.47, 29.67], [-6.84, 1.96, 29.66], [-6.17, 4.48, 29.65], [-5.46, 3.0, 27.53], [-4.84, 5.55, 27.46], [-0.15, 3.01, 27.45], [-7.41, 1.5, 25.23], [-6.65, 4.01, 25.31], [-4.0, 4.09, 25.31], [-5.24, 5.01, 23.22], [-0.74, 2.57, 22.94], [-5.96, 2.61, 22.97], [-3.69, 2.35, 34.14], [-1.05, 2.36, 34.13], [-2.36, 7.4, 34.12], [-5.6, 0.89, 31.91], [-2.96, 0.9, 31.89], [-2.29, 3.42, 31.88], [-1.58, 1.95, 29.67], [-2.89, 7.0, 29.66], [-4.2, 1.96, 29.65], [-3.51, 0.46, 27.49], [-2.8, 2.99, 27.48], [-6.1, 0.52, 27.46], [-3.54, 6.62, 25.26], [-4.75, 1.58, 25.32], [-2.08, 1.53, 25.27], [-3.37, 2.6, 23.18], [-6.82, 0.11, 22.9], [-4.22, 0.27, 23.04], [0.26, 7.39, 34.14], [-5.0, 7.4, 34.13], [-0.38, 4.88, 34.12], [-1.65, 5.93, 31.91], [1.0, 5.94, 31.89], [-0.31, 0.9, 31.88], [-5.53, 6.99, 29.67], [-0.91, 4.48, 29.66], [-0.25, 7.0, 29.65], [0.41, 5.51, 27.45], [-0.85, 0.48, 27.47], [-2.17, 5.54, 27.44], [-1.4, 3.99, 25.31], [-0.9, 6.59, 25.21], [-6.13, 6.6, 25.24], [-1.62, 0.12, 22.98], [-2.62, 5.11, 23.15], [0.09, 5.12, 23.15]], "largest_force_eV_per_A": 0.072}, "run_times": ["structure search with the learned potential PET-MAD and D3 (102 atoms): 307 s on 16 vCPUs (AMD EPYC).", "r²SCAN+rVV10 relaxation of a slab in our DFT code, 8 runs (48 to 102 atoms): 28 to 839 s each on 16 vCPUs (AMD EPYC, Intel Xeon).", "r²SCAN+rVV10 single point of a slab in our DFT code, 7 runs (48 to 102 atoms): 26 to 465 s each on 16 vCPUs (AMD EPYC, Intel Xeon)."]}